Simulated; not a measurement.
{"formula": "Ti4IrC2", "space_group": "Cmcm", "property": "plasma frequency and Fermi velocity", "method": {"name": "r²SCAN", "program": "The DFT code and BoltzTraP2 26.3.1", "known_error": "In our tests on 28 metals, its plasma frequencies missed the measured ones by 13% in the median and were mostly too high, most of all in the magnets Fe and FeSn, at 1.7 and 2.6 times the measured."}, "notes": ["BoltzTraP2 interpolated the bands from 574 irreducible k-points. The sums over the Fermi surface are at 300 K, without spin–orbit coupling. The plasma frequency is Drude's, unscreened. All electrons are taken to have one mean free path λ, which isn't calculated. Correlations that make electrons heavier are left out."], "values": {"plasma_frequency_eV": 2.44, "rms_fermi_velocity_1e5_m_per_s": 2.95, "resistivity_times_mean_free_path_1e-16_ohm_m2": 26.9, "lowest_plasma_frequency_eV": 1.76, "highest_plasma_frequency_eV": 3.28, "resistivity_times_mean_free_path_along_best_axis_1e-16_ohm_m2": 16.9, "resistivity_times_mean_free_path_along_worst_axis_1e-16_ohm_m2": 39.0}, "structure": {"cell": {"a": 3.072, "b": 10.494, "c": 11.222}, "sites": [["Ti", "4a", 0, 0, 0], ["Ti", "4c", 0, 0.4233, 0.25], ["Ti", "8f", 0, 0.2665, 0.6048], ["Ir", "4c", 0, 0.1096, 0.25], ["C", "8f", 0, 0.3658, 0.0594]], "relaxed_in": "r²SCAN", "starting_structure": "a calculated one from the Alexandria database"}, "ground_state": {"method": "r²SCAN", "program": "dft", "energy_above_hull_meV_per_atom": 68, "magnetic_order": "none"}, "notes_on_the_results": {"notes": ["The plasma frequency is 3.28 eV along a, 2.00 along b and 1.76 along c, with a root mean square of 2.44. On their own k-mesh, these sums have 0.34 states per eV and atom at the Fermi level.", "The resistivity times λ is 16.9 × 10⁻¹⁶ Ω m² along a, 37.6 along b and 39.0 along c, with a harmonic mean of 26.9."]}, "run_times": {"this_property": ["r²SCAN single point with band energies, 5 runs (14 atoms, 324 k-points): from 14 s (bands at 96 k-points) to 41 s (bands at 320 k-points) on 16 vCPUs (AMD EPYC), summing to 2.0 min.", "BoltzTraP2, band interpolation and Boltzmann transport, 3 runs (14 atoms, 8 bands): from 4 s (96 irreducible k-points) to 5 s (574 irreducible k-points) on 4 vCPUs (Intel Xeon), summing to 13 s.", "Together these used 34 vCPU-minutes."]}}